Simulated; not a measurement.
{"formula": "C2H8BiGeNS4", "space_group": "P2_1", "property": "spin–orbit splittings at the band edges", "method": {"name": "r²SCAN with spin–orbit coupling", "program": "dft", "known_error": "In our tests on 11 semiconductors with no atom heavier than tellurium, r²SCAN's split-off energies were typically 5% under the measured ones (in Carrier and Wei, arXiv:cond-mat/0403409), while its gaps are usually too narrow, and its spin splittings have had only one test against measurement (Sakano et al., arXiv:1205.3005)."}, "notes": ["The bands, and so the gap, were made self-consistent with spin–orbit coupling, with no atom moved.", "Coordinates of k are in the reciprocal axes of the conventional cell.", "The remaining notes are on the crystal's structure and ground state.", "Without spin–orbit coupling, the gap in r²SCAN+rVV10 of a compound of Pb, Bi or Po can be far wider than the real one, as it is in PbTe and Bi₂Te₃.", "With spin–orbit coupling a gap in r²SCAN+rVV10 is usually too narrow, so it needn't be nearer the real one than the gap without."], "structure": {"cell": {"a": 6.663, "b": 6.853, "c": 10.616, "beta": 106.26}, "sites": [["N", "2a", 0.1873, -0.0084, 0.3591], ["H", "2a", -0.0143, 0.1968, 0.4054], ["H", "2a", 0.033, 0.4556, 0.5349], ["H", "2a", 0.1404, 0.5113, 0.7052], ["H", "2a", 0.1743, 0.8492, 0.3222], ["H", "2a", 0.2176, 0.0811, 0.2882], ["H", "2a", 0.3656, 0.1456, 0.5241], ["H", "2a", 0.3506, 0.8899, 0.5471], ["H", "2a", 0.5104, -0.0158, 0.4507], ["Bi", "2a", 0.2644, 0.0789, 0.958], ["Ge", "2a", 0.2843, 0.5006, 0.1564], ["C", "2a", 0.0152, 0.5421, 0.617], ["C", "2a", 0.3664, 1.0033, 0.4786], ["S", "2a", 0.073, 0.5396, 0.2798], ["S", "2a", 0.0939, 0.4411, 0.9493], ["S", "2a", 0.4827, 0.2393, 0.1978], ["S", "2a", 0.4888, 0.7587, 0.1698]], "relaxed_in": "r²SCAN+rVV10", "starting_structure": "a calculated one from the Materials Project"}, "values": {"r²SCAN_gap_without_the_coupling_eV": 2.37, "r²SCAN_gap_with_the_coupling_eV": 1.95, "valence_top_at": "near k = (0.23, 0.17, −0.42)", "conduction_bottom_at": "near k = (0.5, 0.12, −0.5)", "valence_spin_splitting_meV": 31, "conduction_spin_splitting_meV": 110, "conduction_spin_splitting_coefficient_α_eV_Å": 0.56}, "ground_state": {"method": "r²SCAN+rVV10", "program": "dft", "energy_above_hull_meV_per_atom": 24, "magnetic_order": "none"}, "notes_on_the_results": {"notes": ["Without the coupling, neither edge is a threefold level that lies clear of the other bands, so no split-off energy is given.", "Spins at the valence edge: the band's two branches lie 31 meV apart. The edge is a valley away from the k-points at which time reversal makes them meet, so it has no linear coefficient. Of such points the band comes nearest to the edge at Γ, 136 meV lower, near which its branches part by 2αk, with α of 0.10 eV Å along [1 0 0], under 0.05 along [0 1 0], and next to nothing at right angles to both.", "Spins at the conduction edge: the band's two branches lie 112 meV apart. The edge lies 0.115 Å⁻¹ from the zone-boundary point k = (0.5, 0, −0.5), where time reversal makes them meet, and 38 meV lower than the band there. Near that point they part by 2αk, with a linear coefficient α of 0.56 eV Å along [0 1 0], 0.29 along [1 0 0], and 0.06 at right angles to both. The spins point towards the point or away from it, in a radial pattern, one way where k lies along [3 0 1] and the other way where it lies across that. Their component along any one axis makes up at most 70% of their squared length, with each direction of k weighted by its splitting squared. Rashba's pattern makes up 10% of the spins' squared length, with the same weights."]}, "run_times": {"this_property": ["r²SCAN single point (34 atoms, 24 k-points): 22 s on 4 vCPUs (AMD EPYC).", "r²SCAN single point (34 atoms, 90 k-points): 29 s on 16 vCPUs (AMD EPYC).", "r²SCAN single point with band energies, 3 runs (34 atoms, 24 k-points): from 16 s (bands at 34 k-points) to 27 s (bands at 77 k-points) on 16 vCPUs (AMD EPYC), summing to 65 s.", "r²SCAN+SOC single point with band energies (34 atoms, 24 k-points, with a search for the band edges over many further k-points): 2.5 min on 16 vCPUs (AMD EPYC).", "Together these used 66 vCPU-minutes."]}}